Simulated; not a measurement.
{"formula": "Y2Pt5Cu2Au", "space_group": "P4/mbm", "property": "Bader charges", "method": {"name": "r²SCAN, with Bader's analysis of the density", "program": "our DFT code", "known_error": "In our tests on over 100 crystals, our DFT code's and VASP's mean charges of an element differed by 0.01 e in the median, and by about 0.3 e at most, in perchlorates, where our DFT code's match a calculation with all the electrons."}, "notes": ["Sites are numbered by element in the order of the structure's list, and are given only where an element's atoms differ by 0.05 e or more.", "A Bader charge is not an oxidation state: in a salt it's usually smaller, and in an alloy it also counts how the atoms share the space.", "Our own script averages the atoms' charges, and gives any maximum of the density on a bond between two like atoms of a non-metal or metalloid to those atoms.", "Electrons between the atoms, as in an electride, count as an atom's unless the density has a maximum there.", "The values leave out spin–orbit coupling."], "values": {"mean_charges_e": {"Y": 1.86, "Pt": -0.7, "Cu": 0.03, "Au": -0.26}, "charges_of_unlike_sites_e": {"Pt1": -0.8, "Pt2": -0.68}, "mean_basin_volumes_Å3": {"Y": 13.6, "Pt": 19.9, "Cu": 11.3, "Au": 19.1}}, "structure": {"cell": {"a": 9.226, "c": 3.954}, "sites": [["Y", "4g", 0.1789, 0.6789, 0], ["Pt", "2c", 0, 0.5, 0.5], ["Pt", "8j", 0.0689, 0.208, 0.5], ["Cu", "4g", 0.3809, 0.8809, 0], ["Au", "2a", 0, 0, 0]], "relaxed_in": "r²SCAN", "starting_structure": "a calculated one from the Alexandria database"}, "ground_state": {"method": "r²SCAN", "program": "our DFT code", "energy_above_hull_meV_per_atom": 34, "magnetic_order": "none"}, "run_times": {"this_property": ["Our DFT code, r²SCAN single point with Bader charges (20 atoms, 256 k-points): 29 s on 16 vCPUs (Intel Xeon)."]}}